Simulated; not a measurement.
{"subject": "A step of wet etching: the Ge–O bond of GeH(GeH₃)₂–OH, attacked in water by F⁻, with 3 further water molecules", "context": "The cluster is a free molecule that stands for one site of germanium, with no lattice to hold it. The etchant is met in ammonium fluoride and buffered HF. Clusters and etchants are crossed systematically, so this needn't be a workable etch, and one step's rate isn't a film's etch rate.", "cluster_smiles": "[GeH3][GeH:1]([GeH3])[OH:2]", "etchant_smiles": "[F-:3]", "numbered_atoms": "1 is the centre, 2 leaves it, and 3 or an atom like it attacks. Protons on N, O, S and halogens are free to move, so the names are of the starting forms.", "total_charge": -1, "method": {"search": "A learned potential (OrbMol-v2), with a correction for the solvent that we fitted to DFT, searched at random for the complexes, intermediates and saddles, with protons passing directly or by way of the other molecules. It kept only paths on which the named etchant breaks the named bond, though a water may bind the centre too, and which leave the cluster's other bonds whole. So an attack by another of the molecules, on another bond or on a capping group may be faster. Most of that search ran on a quicker network that we taught to copy the potential, which then refined the lowest. All structures are closed shells, so no path by way of radicals, or of the solid's own electrons and holes, was searched.", "structures_and_vibrations": "B3LYP-D4 in PySCF, in a C-PCM continuum of water with SMD's radii (but at least 2 Å for metals), then converged the lowest candidates, followed each saddle downhill to both its ends by relaxations in short steps, and gave the vibrations, by differences of its forces. Its basis is def2-SVP on H to F, and def2-TZVP on heavier atoms without the main groups' f functions, with diffuse functions on N, chalcogens and halogens. Every structure, vibration and energy here is from DFT or beyond. ", "energies": "Final energies are single points by PySCF, in the def2-TZVPD basis with density fitting, in SMD's continuum of water at 25 °C, with SMD18's radii for Br and I and at least 2 Å for each metal. Elements past Kr have def2's scalar-relativistic core potentials, and there is no other relativity, no spin–orbit coupling and no counterpoise correction. The second continuum is C-PCM, with 1.2 times the van der Waals radii (1.32 Å for H, and at least 2.4 Å for metals) and no surface tensions. The values in a vacuum are on the same structures. There most ions with two or more negative charges don't bind their last electrons, which only the basis holds in. CCSD(T) is a composite estimate of its basis limit in a vacuum, with ωB97M-V's solvation energy added: Hartree–Fock in quadruple zeta, MP2's correlation extrapolated from triple and quadruple zeta (both by PySCF), and Psi4's DLPNO-CCSD(T) less its local MP2 in triple zeta, with its normal cut-offs, but for a tight one on pairs and looser ones on triples. The bases are jun-cc-pV(n+d)Z for H, B to F and Al to Cl, cc-pwCVnZ for the d block, and aug-cc-pwCVnZ less its highest diffuse shell for the heavier p block, with core potentials from Cu on. The d block's outer cores and the heavier p block's d shells are correlated, and other cores are frozen. On 14 small reactions of ours, the local approximation was 0.014 eV (0.6% of their mean size) from canonical CCSD(T) on average, and at most 0.04 eV (3%), and bound every complex a little too weakly.", "charges_and_bond_orders": "Charges, Wiberg's bond orders (both in intrinsic atomic orbitals) and frontier levels are ωB97M-V's in SMD. Atoms are numbered by their lines in that point's own structure, and angles are in degrees.", "free_energies": "A free energy adds to each method's energy the zero-point and thermal terms of a rigid rotor and harmonic oscillator, with Grimme's free-rotor entropy for soft modes, at 1 mol/L. Each state is the lowest arrangement that was found for it, with no symmetry number or entropy of conformers, so values are for one bond. Changes of conformer and of hydrogen bonds, the moves of protons away from an intermediate's centre or within the reactants' and products' complexes, and a metal's uptake of water are all taken to be fast.", "barriers_and_rates": "The barrier is the largest rise in free energy along the path, from the separate reactants, their complex, or any intermediate that is reached before that rise's top. B3LYP-D4, with estimated thermal terms, judges which minima off the path are so reached. But where such a minimum seemed deep enough to raise the barrier, and its way in lay within about 30 kJ/mol of that top, ωB97M-V at 25 °C settles it for all methods. Every method's barrier is along the path that is lowest by ωB97M-V, which needn't be its own lowest. Rates are Eyring's, with no tunnelling or recrossing. The continuum is that of pure water at 25 °C at every temperature, which is a rough stand-in for a hot or concentrated bath, and its own entropy is counted in the energy. Bringing molecules together costs a gas's entropy here, so a barrier from the separate reactants probably grows too fast with temperature, by roughly 15 kJ/mol in 100 K, and these rates give no reliable activation energy."}, "known_errors": "These calculations missed their check against measurements, in every method. On 31 measured rates of molecules in water, ωB97M-V's barriers are 13 kJ/mol (17%) off on average, which is over a hundredfold in rate. It orders 49 of 53 clearly different pairs of molecules' rates rightly, but its differences are about as far off as the measured ones are large. Against 19 etch rates of Si, Ge and their compounds, each taken as one site's barrier, it's 27 kJ/mol (30%) off, and orders only 16 of 21 clear pairs rightly, so it doesn't predict selectivities. Its 22 activation energies are 30 kJ/mol (51%) too low on average. No molecule tested an oxidation, fluoride's attack on Si, or any bond of Si or Ge but Si–O, and nothing tested HfO₂, ZrO₂, a low-k film or any III–V compound but AlN. In our own tests, three new searches in place of the one, with an earlier and less thorough way of following them up, moved 102 barriers by 4 kJ/mol (6%) on average, 13 of them by over 10, and by at most 26. Converging and vibrating the structures again in a triple-zeta basis on every atom moved 21 smaller cases' barriers by 1.2 kJ/mol (1.4%) on average, and by at most 4. The forces leave out the grid's response. Adding it, on a finer grid, moved 34 structures' free energies by 0.3 kJ/mol on average (0.4% of a typical barrier), and by at most 3.", "separate_reactants": {"about": "The zero of every level is the cluster alone at 1 mol/L, and the etchant together with its waters at 1 mol/L, each in the continuum.", "cluster": {"centre": "Ge2", "centre's_charge": 0.59, "centre's_neighbours": [{"atoms": "Ge2–O1", "group": "OH, which leaves", "length_ang": 1.845, "bond_order": 0.73, "charge": -0.89, "hydrogen_bonds_accepted": 0}, {"atoms": "Ge2–Ge3", "group": "GeH₃", "length_ang": 2.444, "bond_order": 0.96, "charge": 0.25, "angle_from_the_leaving_atom": 108}, {"atoms": "Ge2–Ge4", "group": "GeH₃", "length_ang": 2.443, "bond_order": 0.96, "charge": 0.25, "angle_from_the_leaving_atom": 108}, {"atoms": "Ge2–H6", "group": "H", "length_ang": 1.544, "bond_order": 0.95, "charge": -0.09, "angle_from_the_leaving_atom": 101}], "highest_filled_eV": -9.004, "lowest_empty_eV": 1.026}, "etchant_with_its_waters": {"molecules": "F⁻ + 3 H₂O", "highest_filled_eV": -11.043, "imaginary_modes_counted_as_real_per_cm": ["44i"]}}, "mechanism": "associative: the centre takes a new group, and the bond breaks afterwards", "lowest_path_found": [{"point": "the reactants' complex", "molecules": "Ge₃H₈O + F⁻ + 3 H₂O", "free_energy_at_25_C_kJ_per_mol": {"ωB97M-V": 26.9, "PBE0-D3(BJ)": 23.9, "r²SCAN-D4": 21.4, "LC-ωPBE-D3(BJ)": 29.1, "ωB97M-V in C-PCM": 28.6}, "energy_without_thermal_terms_by_ωB97M-V_kJ_per_mol": -42.7, "centre": "Ge2", "centre's_charge": 0.57, "centre's_neighbours": [{"atoms": "Ge2–O4", "group": "OH, which leaves", "length_ang": 1.831, "bond_order": 0.75, "charge": -0.88, "hydrogen_bonds_accepted": 1}, {"atoms": "Ge2–Ge1", "group": "GeH₃", "length_ang": 2.445, "bond_order": 0.95, "charge": 0.24, "angle_from_the_leaving_atom": 109}, {"atoms": "Ge2–Ge3", "group": "GeH₃", "length_ang": 2.445, "bond_order": 0.96, "charge": 0.26, "angle_from_the_leaving_atom": 110}, {"atoms": "Ge2–H12", "group": "H", "length_ang": 1.546, "bond_order": 0.94, "charge": -0.09, "angle_from_the_leaving_atom": 102}]}, {"point": "held point 1", "what": "No lower saddle was found for this part, in which Ge2–F5 forms. In its place this is the structure relaxed with Ge2–F5 held apart, from which DFT falls to the bonded side when it's let go.", "force_left_on_that_bond_eV_per_ang": 0.08, "free_energy_at_25_C_kJ_per_mol": {"ωB97M-V": 64.8, "PBE0-D3(BJ)": 65.9, "r²SCAN-D4": 63.7, "LC-ωPBE-D3(BJ)": 66.8, "ωB97M-V in C-PCM": 59.7}, "energy_without_thermal_terms_by_ωB97M-V_kJ_per_mol": -2.6, "centre": "Ge2", "centre's_charge": 0.56, "centre's_neighbours": [{"atoms": "Ge2–O4", "group": "OH, which leaves", "length_ang": 1.858, "bond_order": 0.7, "charge": -0.85, "hydrogen_bonds_accepted": 1}, {"atoms": "Ge2–Ge1", "group": "GeH₃", "length_ang": 2.443, "bond_order": 0.96, "charge": 0.26, "angle_from_the_leaving_atom": 107}, {"atoms": "Ge2–Ge3", "group": "GeH₃", "length_ang": 2.441, "bond_order": 0.96, "charge": 0.26, "angle_from_the_leaving_atom": 107}, {"atoms": "Ge2–F5", "group": "F", "length_ang": 3.367, "bond_order": 0, "charge": -0.81, "hydrogen_bonds_accepted": 1, "angle_from_the_leaving_atom": 160}, {"atoms": "Ge2–H12", "group": "H", "length_ang": 1.538, "bond_order": 0.95, "charge": -0.08, "angle_from_the_leaving_atom": 100}]}, {"point": "intermediate 1", "what": "an adduct", "molecules": "Ge₃H₈OF⁻ + 3 H₂O", "free_energy_at_25_C_kJ_per_mol": {"ωB97M-V": 47.0, "PBE0-D3(BJ)": 53.6, "r²SCAN-D4": 45.8, "LC-ωPBE-D3(BJ)": 54.0, "ωB97M-V in C-PCM": 35.8}, "energy_without_thermal_terms_by_ωB97M-V_kJ_per_mol": -22.3, "centre": "Ge2", "centre's_charge": 0.58, "centre's_neighbours": [{"atoms": "Ge2–O4", "group": "OH, which leaves", "length_ang": 1.924, "bond_order": 0.58, "charge": -0.9, "hydrogen_bonds_accepted": 1}, {"atoms": "Ge2–Ge1", "group": "GeH₃", "length_ang": 2.432, "bond_order": 0.96, "charge": 0.27, "angle_from_the_leaving_atom": 103}, {"atoms": "Ge2–Ge3", "group": "GeH₃", "length_ang": 2.433, "bond_order": 0.96, "charge": 0.25, "angle_from_the_leaving_atom": 101}, {"atoms": "Ge2–F5", "group": "F", "length_ang": 2.339, "bond_order": 0.18, "charge": -0.73, "hydrogen_bonds_accepted": 1, "angle_from_the_leaving_atom": 174}, {"atoms": "Ge2–H12", "group": "H", "length_ang": 1.536, "bond_order": 0.94, "charge": -0.09, "angle_from_the_leaving_atom": 93}]}, {"point": "saddle 1", "what": "Between the two ends of its descents, Ge2–O4 breaks, H16 moves from O7 to O4 and H18 moves from O6 to O7.", "unstable_mode_per_cm": "821i", "that_mode_mostly_changes": ["O6–H18", "O7–H18"], "free_energy_at_25_C_kJ_per_mol": {"ωB97M-V": 85.5, "PBE0-D3(BJ)": 84.9, "r²SCAN-D4": 76.1, "LC-ωPBE-D3(BJ)": 90.4, "ωB97M-V in C-PCM": 80.7}, "energy_without_thermal_terms_by_ωB97M-V_kJ_per_mol": 28.2, "centre": "Ge2", "centre's_charge": 0.61, "centre's_neighbours": [{"atoms": "Ge2–O4", "group": "OH₂, which leaves", "length_ang": 2.556, "bond_order": 0.15, "charge": -0.76, "hydrogen_bonds_accepted": 1}, {"atoms": "Ge2–Ge1", "group": "GeH₃", "length_ang": 2.437, "bond_order": 0.97, "charge": 0.27, "angle_from_the_leaving_atom": 82}, {"atoms": "Ge2–Ge3", "group": "GeH₃", "length_ang": 2.438, "bond_order": 0.97, "charge": 0.27, "angle_from_the_leaving_atom": 84}, {"atoms": "Ge2–F5", "group": "F", "length_ang": 1.876, "bond_order": 0.49, "charge": -0.66, "hydrogen_bonds_accepted": 0, "angle_from_the_leaving_atom": 175}, {"atoms": "Ge2–H12", "group": "H", "length_ang": 1.54, "bond_order": 0.94, "charge": -0.09, "angle_from_the_leaving_atom": 78}], "other_changing_bonds": [{"atoms": "O4–H16", "length_ang": 1.021, "bond_order": 0.67}, {"atoms": "O6–H18", "length_ang": 1.259, "bond_order": 0.4}, {"atoms": "O7–H18", "length_ang": 1.177, "bond_order": 0.47}]}, {"point": "the products' complex", "molecules": "Ge₃H₇F + OH⁻ + 3 H₂O", "free_energy_at_25_C_kJ_per_mol": {"ωB97M-V": 76.9, "PBE0-D3(BJ)": 79.0, "r²SCAN-D4": 73.5, "LC-ωPBE-D3(BJ)": 82.2, "ωB97M-V in C-PCM": 75.5}, "energy_without_thermal_terms_by_ωB97M-V_kJ_per_mol": 15.0, "centre": "Ge2", "centre's_charge": 0.61, "centre's_neighbours": [{"atoms": "Ge2–O4", "group": "OH₂, which leaves", "length_ang": 2.548, "bond_order": 0.16, "charge": -0.8, "hydrogen_bonds_accepted": 0}, {"atoms": "Ge2–Ge1", "group": "GeH₃", "length_ang": 2.437, "bond_order": 0.97, "charge": 0.27}, {"atoms": "Ge2–Ge3", "group": "GeH₃", "length_ang": 2.433, "bond_order": 0.97, "charge": 0.28}, {"atoms": "Ge2–F5", "group": "F", "length_ang": 1.878, "bond_order": 0.49, "charge": -0.66, "hydrogen_bonds_accepted": 0}, {"atoms": "Ge2–H12", "group": "H", "length_ang": 1.537, "bond_order": 0.94, "charge": -0.09}]}], "barrier": {"at_25_C_kJ_per_mol": {"ωB97M-V": 85.5, "PBE0-D3(BJ)": 84.9, "r²SCAN-D4": 76.1, "LC-ωPBE-D3(BJ)": 90.4, "ωB97M-V in C-PCM": 80.7}, "range_over_the_methods_kJ_per_mol": 14.3, "that_range_as_percent_of_ωB97M-V's_barrier": 17, "by_ωB97M-V_it_runs": "from the separate reactants to saddle 1", "its_parts_by_ωB97M-V_kJ_per_mol": {"energy_in_a_vacuum": -20.0, "the_continuum": 48.1, "zero_point_energy": -2.0, "thermal_enthalpy": -3.2, "minus_T_times_entropy": 62.5}, "the_same_rise_by_the_structures'_B3LYP-D4_kJ_per_mol": 85.5}, "rates": [{"celsius": 25, "barrier_by_ωB97M-V_kJ_per_mol": 85.5, "log10_of_the_rate_per_second_with_1_mol_per_L_of_etchant": {"ωB97M-V": -2.2, "PBE0-D3(BJ)": -2.1, "r²SCAN-D4": -0.5, "LC-ωPBE-D3(BJ)": -3.0, "ωB97M-V in C-PCM": -1.4}, "log10_of_the_dilute_rate_constant_from_the_separate_reactants_by_ωB97M-V_L_per_mol_s": -2.2}, {"celsius": 80, "barrier_by_ωB97M-V_kJ_per_mol": 96.8, "log10_of_the_rate_per_second_with_1_mol_per_L_of_etchant": {"ωB97M-V": -1.4, "PBE0-D3(BJ)": -1.4, "r²SCAN-D4": -0.1, "LC-ωPBE-D3(BJ)": -2.2, "ωB97M-V in C-PCM": -0.8}}], "another_path": {"mechanism": "associative: the centre takes a new group, and the bond breaks afterwards", "points": ["the reactants' complex", "held point 1", "intermediate 1", {"point": "saddle 2", "what": "Between the two ends of its descents, H19 moves from O8 to O4.", "unstable_mode_per_cm": "410i", "that_mode_mostly_changes": ["O8–H19", "O4–H19"], "free_energy_at_25_C_kJ_per_mol": {"ωB97M-V": 72.2, "PBE0-D3(BJ)": 71.3, "r²SCAN-D4": 64.2, "LC-ωPBE-D3(BJ)": 75.9, "ωB97M-V in C-PCM": 63.6}, "energy_without_thermal_terms_by_ωB97M-V_kJ_per_mol": 16.8, "note": "By ωB97M-V, with the thermal terms, it lies under a neighbouring minimum, and so is no barrier from that side.", "centre": "Ge2", "centre's_charge": 0.61, "centre's_neighbours": [{"atoms": "Ge2–O4", "group": "OH₂, which leaves", "length_ang": 2.257, "bond_order": 0.29, "charge": -0.81, "hydrogen_bonds_accepted": 0}, {"atoms": "Ge2–Ge1", "group": "GeH₃", "length_ang": 2.436, "bond_order": 0.96, "charge": 0.26, "angle_from_the_leaving_atom": 89}, {"atoms": "Ge2–Ge3", "group": "GeH₃", "length_ang": 2.435, "bond_order": 0.96, "charge": 0.27, "angle_from_the_leaving_atom": 86}, {"atoms": "Ge2–F5", "group": "F", "length_ang": 1.934, "bond_order": 0.42, "charge": -0.7, "hydrogen_bonds_accepted": 0, "angle_from_the_leaving_atom": 175}, {"atoms": "Ge2–H12", "group": "H", "length_ang": 1.539, "bond_order": 0.93, "charge": -0.1, "angle_from_the_leaving_atom": 82}], "other_changing_bonds": [{"atoms": "O4–H19", "length_ang": 1.141, "bond_order": 0.5}, {"atoms": "O8–H19", "length_ang": 1.294, "bond_order": 0.36}]}, {"point": "intermediate 2", "what": "an adduct", "molecules": "Ge₃H₉OF + OH⁻ + 2 H₂O", "free_energy_at_25_C_kJ_per_mol": {"ωB97M-V": 76.8, "PBE0-D3(BJ)": 77.5, "r²SCAN-D4": 71.2, "LC-ωPBE-D3(BJ)": 81.5, "ωB97M-V in C-PCM": 71.1}, "energy_without_thermal_terms_by_ωB97M-V_kJ_per_mol": 16.0, "centre": "Ge2", "centre's_charge": 0.6, "centre's_neighbours": [{"atoms": "Ge2–O4", "group": "OH₂, which leaves", "length_ang": 2.367, "bond_order": 0.23, "charge": -0.79, "hydrogen_bonds_accepted": 0}, {"atoms": "Ge2–Ge1", "group": "GeH₃", "length_ang": 2.436, "bond_order": 0.97, "charge": 0.27, "angle_from_the_leaving_atom": 86}, {"atoms": "Ge2–Ge3", "group": "GeH₃", "length_ang": 2.437, "bond_order": 0.97, "charge": 0.27, "angle_from_the_leaving_atom": 87}, {"atoms": "Ge2–F5", "group": "F", "length_ang": 1.914, "bond_order": 0.45, "charge": -0.68, "hydrogen_bonds_accepted": 0, "angle_from_the_leaving_atom": 176}, {"atoms": "Ge2–H12", "group": "H", "length_ang": 1.54, "bond_order": 0.94, "charge": -0.09, "angle_from_the_leaving_atom": 81}]}, {"point": "held point 2", "what": "No lower saddle was found for this part, in which Ge2–O4 breaks. In its place this is the structure relaxed with Ge2–O4 held apart, from which DFT falls to the bonded side when it's let go.", "force_left_on_that_bond_eV_per_ang": 0.08, "free_energy_at_25_C_kJ_per_mol": {"ωB97M-V": 85.6, "PBE0-D3(BJ)": 85.4, "r²SCAN-D4": 82.2, "LC-ωPBE-D3(BJ)": 89.3, "ωB97M-V in C-PCM": 93.5}, "energy_without_thermal_terms_by_ωB97M-V_kJ_per_mol": 26.1, "centre": "Ge2", "centre's_charge": 0.62, "centre's_neighbours": [{"atoms": "Ge2–O4", "group": "OH₂, which leaves", "length_ang": 3.457, "bond_order": 0, "charge": -0.87, "hydrogen_bonds_accepted": 0}, {"atoms": "Ge2–Ge1", "group": "GeH₃", "length_ang": 2.442, "bond_order": 0.97, "charge": 0.27, "angle_from_the_leaving_atom": 84}, {"atoms": "Ge2–Ge3", "group": "GeH₃", "length_ang": 2.445, "bond_order": 0.96, "charge": 0.27, "angle_from_the_leaving_atom": 78}, {"atoms": "Ge2–F5", "group": "F", "length_ang": 1.834, "bond_order": 0.56, "charge": -0.62, "hydrogen_bonds_accepted": 0, "angle_from_the_leaving_atom": 172}, {"atoms": "Ge2–H12", "group": "H", "length_ang": 1.545, "bond_order": 0.94, "charge": -0.09, "angle_from_the_leaving_atom": 71}]}, "the products' complex"], "barrier_at_25_C_kJ_per_mol": {"ωB97M-V": 85.6, "PBE0-D3(BJ)": 85.4, "r²SCAN-D4": 82.2, "LC-ωPBE-D3(BJ)": 89.3, "ωB97M-V in C-PCM": 93.5}}, "net_reaction": {"about": "That bond's reaction with the neutral reagent, between separate molecules in the continuum with no explicit water, each at 1 mol/L but for water, which is pure. Against eight measured equilibria, ωB97M-V's net reactions are 28 kJ/mol (109%) too favourable for the four in which HF replaces a borate's OH, and 6 (47%) off on average for the rest. Against the NBS tables (Wagman et al., J. Phys. Chem. Ref. Data 11, Suppl. 2, 1982), ωB97M-V in SMD hydrates a lone HF 14 kJ/mol (43%) too weakly, and a water 4 kJ/mol (16%) too strongly, which by itself makes the side with HF too high.", "smiles": "F + [OH][GeH]([GeH3])[GeH3] >> O + [F][GeH]([GeH3])[GeH3]", "free_energy_at_25_C_kJ_per_mol": {"ωB97M-V": -33.6, "PBE0-D3(BJ)": -30.3, "r²SCAN-D4": -32.9, "LC-ωPBE-D3(BJ)": -32.4, "CCSD(T)": -28.6, "ωB97M-V in C-PCM": -29.6}, "energy_without_thermal_terms_by_ωB97M-V_kJ_per_mol": -41.3}, "other_saddles_or_held_points": {"about": "These are the structures' own B3LYP-D4 energies, with no thermal terms, above the reactants' complex. None is on the paths above.", "list": [{"between": ["the reactants' complex", "the products' complex"], "is_a_saddle": true, "energy_kJ_per_mol": 87.4, "changing_bonds_ang": ["Ge–O 2.44", "Ge–F 1.85"]}]}, "starts_in_the_search": 9868, "series": ["Ge–OH, with H or GeH₃ on the centre, in which what changes is the number of GeH₃ groups on the centre", "GeH(GeH₃)₂–OH with each etchant"], "structures_ang": {"the separate cluster": ["O 2.057 -0.289 0.924", "Ge 0.764 0.193 -0.300", "Ge -0.419 -1.825 -1.007", "Ge -0.672 1.883 0.724", "H 1.656 -0.690 1.712", "H 1.636 0.779 -1.431", "H -1.472 -1.474 -2.078", "H 0.562 -2.861 -1.594", "H -1.140 -2.458 0.201", "H -1.389 1.284 1.951", "H 0.155 3.101 1.184", "H -1.737 2.357 -0.285"], "the reactants' complex": ["Ge -1.485 0.772 -1.297", "Ge -1.213 0.313 1.089", "Ge -1.819 -1.967 1.732", "O 0.518 0.648 1.582", "F 2.217 -0.533 0.029", "O 1.361 3.052 0.438", "O 1.119 -2.619 -1.048", "O 2.305 1.412 -1.670", "H -1.246 2.263 -1.610", "H -0.498 -0.069 -2.129", "H -2.921 0.407 -1.730", "H -1.996 1.333 1.947", "H -3.355 -2.101 1.799", "H -1.232 -2.319 3.115", "H -1.300 -3.001 0.711", "H 1.166 0.146 1.007", "H 1.711 2.619 -0.371", "H 1.019 2.285 0.952", "H 1.533 -1.815 -0.626", "H 0.268 -2.718 -0.597", "H 2.282 0.629 -1.046", "H 1.567 1.262 -2.279"], "held point 1": ["Ge -2.247 -2.352 -1.006", "Ge -0.985 -0.446 -0.146", "Ge 0.559 -1.038 1.650", "O -2.212 0.759 0.558", "F 1.918 -1.699 -1.306", "O 2.553 0.665 -1.622", "O 1.849 2.400 0.340", "O -0.820 3.178 0.696", "H -3.281 -1.901 -2.059", "H -1.296 -3.378 -1.655", "H -2.998 -3.044 0.150", "H -0.389 0.421 -1.268", "H 1.903 -0.291 1.582", "H -0.119 -0.686 2.995", "H 0.827 -2.556 1.640", "H -2.584 0.438 1.394", "H 2.270 -0.325 -1.494", "H 2.155 0.940 -2.460", "H -1.352 2.352 0.691", "H 2.074 1.936 1.160", "H 0.104 2.877 0.539", "H 2.072 1.748 -0.379"], "intermediate 1": ["Ge -1.944 -2.683 -0.455", "Ge -0.821 -0.582 0.037", "Ge 0.096 0.635 -1.859", "O -2.271 0.570 0.556", "F 1.070 -1.887 -0.401", "O 2.862 -0.486 0.731", "O 1.904 2.002 1.380", "O -0.816 2.794 1.337", "H -1.591 -3.160 -1.881", "H -1.516 -3.792 0.531", "H -3.483 -2.546 -0.373", "H -0.129 -0.475 1.404", "H 1.546 1.102 -1.620", "H 0.097 -0.272 -3.110", "H -0.754 1.885 -2.192", "H -2.851 0.756 -0.198", "H 2.219 1.093 1.138", "H 2.163 -1.069 0.292", "H 0.103 2.449 1.323", "H 3.122 -0.959 1.535", "H -1.379 2.034 1.051", "H 2.373 2.593 0.772"], "saddle 1": ["Ge -0.431 -1.955 1.021", "Ge 1.441 -1.583 -0.494", "Ge 1.021 -0.630 -2.699", "O 1.113 0.826 0.296", "F 1.805 -3.358 -0.983", "O -2.380 1.957 1.387", "O -1.052 1.892 -0.651", "O -0.110 1.591 2.787", "H -1.594 -1.010 0.672", "H -0.916 -3.413 0.878", "H -0.013 -1.715 2.484", "H 2.810 -1.277 0.141", "H 1.382 -1.654 -3.796", "H -0.471 -0.268 -2.837", "H 1.858 0.647 -2.912", "H 0.285 1.250 -0.126", "H -2.905 1.145 1.436", "H -1.736 1.900 0.307", "H 1.863 1.354 -0.014", "H -1.449 1.275 -1.282", "H -0.991 1.726 2.331", "H 0.468 1.300 2.054"], "the products' complex": ["Ge 1.819 -1.395 -1.649", "Ge -0.356 -1.268 -0.557", "Ge -2.252 -0.330 -1.759", "O 0.181 1.219 -0.417", "F -0.816 -3.088 -0.569", "O 0.380 1.603 2.100", "O 2.378 -0.088 2.297", "O -2.219 1.194 2.192", "H 1.875 -0.399 -2.823", "H 2.065 -2.819 -2.190", "H 2.949 -1.041 -0.660", "H -0.353 -1.086 0.969", "H -3.057 0.623 -0.851", "H -1.756 0.465 -2.983", "H -3.196 -1.450 -2.249", "H 1.009 1.492 -0.839", "H 0.626 2.515 2.308", "H 0.301 1.423 0.590", "H 1.620 0.580 2.230", "H 2.461 -0.453 1.403", "H -1.223 1.370 2.173", "H -2.436 0.934 1.284"], "saddle 2": ["Ge 0.438 -1.917 -0.234", "Ge -0.836 -0.475 1.261", "Ge -3.268 -0.509 1.175", "O -0.966 1.049 -0.399", "F -0.672 -1.646 2.791", "O 2.287 0.315 -2.890", "O 2.742 1.296 1.166", "O 1.263 1.840 -0.974", "H -0.167 -1.872 -1.654", "H 1.915 -1.485 -0.333", "H 0.398 -3.379 0.262", "H -0.135 0.685 1.991", "H -3.850 -1.628 2.066", "H -3.738 -0.751 -0.275", "H -3.857 0.839 1.644", "H -1.349 0.663 -1.202", "H 2.302 -0.564 -2.482", "H 1.900 0.909 -2.177", "H 0.066 1.439 -0.690", "H 2.183 1.523 0.363", "H 1.227 2.783 -1.188", "H 2.116 0.884 1.779"], "intermediate 2": ["Ge 2.274 0.788 1.432", "Ge 1.847 -0.726 -0.427", "Ge -0.172 -2.078 -0.619", "O 0.614 1.047 -1.398", "F 2.954 -2.117 0.278", "O -1.332 0.529 2.332", "O -3.369 0.175 -1.319", "O -1.477 1.525 -0.093", "H 1.476 2.100 1.339", "H 1.926 0.079 2.757", "H 3.781 1.129 1.461", "H 2.680 -0.539 -1.709", "H -1.105 -1.851 0.585", "H -0.945 -1.729 -1.907", "H 0.205 -3.576 -0.662", "H 0.319 0.778 -2.280", "H -0.807 -0.277 2.219", "H -1.381 0.925 1.401", "H -0.270 1.269 -0.860", "H -2.922 -0.639 -1.595", "H -1.650 2.477 -0.084", "H -2.647 0.710 -0.851"], "held point 2": ["Ge 2.283 0.611 1.499", "Ge 2.083 -1.051 -0.279", "Ge -0.087 -2.098 -0.690", "O 0.341 1.452 -1.907", "F 3.104 -2.441 0.345", "O -1.588 0.566 2.375", "O -3.305 0.151 -1.240", "O -1.468 1.570 -0.029", "H 3.774 0.829 1.827", "H 1.650 1.944 1.070", "H 1.567 0.086 2.759", "H 2.847 -0.682 -1.570", "H -1.032 -1.860 0.499", "H -0.718 -1.524 -1.972", "H 0.133 -3.614 -0.871", "H 0.146 0.634 -2.386", "H -0.676 0.382 2.642", "H -1.513 0.966 1.442", "H -0.361 1.493 -1.171", "H -2.820 -0.612 -1.587", "H -1.763 2.491 0.015", "H -2.596 0.710 -0.772"]}, "run_times": ["search by a learned potential (OrbMol-v2) plus a model of solvation, 4 runs (10 to 22 atoms): 18 to 1,042 s each on 16 vCPUs (AMD EPYC, Intel Xeon).", "convergence of saddles, with the descents to their ends, by B3LYP-D4 in C-PCM water, in PySCF, 5 runs (22 atoms): 287 to 644 s each on 8 vCPUs (AMD EPYC).", "relaxation of the lowest candidates by B3LYP-D4 in C-PCM water, in PySCF, 5 runs (22 atoms): 45 to 462 s each on 8 vCPUs (AMD EPYC).", "vibrations by B3LYP-D4 in C-PCM water, in PySCF, 9 runs (12 to 22 atoms): 214 to 728 s each on 16 vCPUs (AMD EPYC, Intel Xeon).", "def2-TZVPD single points in PySCF, in four functionals in SMD water, and in ωB97M-V also in C-PCM and a vacuum, 14 runs (2 to 22 atoms): 11 to 761 s each on 4 vCPUs (AMD EPYC, Intel Xeon).", "relaxation of the lowest candidates by B3LYP-D4 in C-PCM water, in PySCF, 5 runs (2 to 12 atoms): 12 to 149 s each on 4 vCPUs (AMD EPYC, Intel Xeon).", "vibrations by B3LYP-D4 in C-PCM water, in PySCF, 4 runs (2 to 11 atoms): 7 to 311 s each on 4 vCPUs (AMD EPYC, Intel Xeon).", "search by a learned potential (OrbMol-v2) plus a model of solvation, 2 runs (2 to 3 atoms): 10 to 11 s each on 4 vCPUs (AMD EPYC)."]}